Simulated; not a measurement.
{"formula": "P3N5", "space_group": "C2/c", "property": "spin–orbit splittings at the band edges", "method": {"name": "r²SCAN with spin–orbit coupling", "program": "dft", "known_error": "In our tests on 11 semiconductors with no atom heavier than tellurium, r²SCAN's split-off energies were typically 5% under the measured ones (in Carrier and Wei, arXiv:cond-mat/0403409), while its gaps are usually too narrow, and its spin splittings have had only one test against measurement (Sakano et al., arXiv:1205.3005)."}, "notes": ["The bands, and so the gap, were made self-consistent with spin–orbit coupling, with no atom moved.", "The crystal has an inversion, which with time reversal keeps every level twofold, so no band's spins are split.", "Coordinates of k are in the reciprocal axes of the conventional cell.", "The remaining notes are on the crystal's structure and ground state.", "A measured crystal that otherwise matches it is reported with a distortion to a lower symmetry, which the calculated one lacks.", "The gap in r²SCAN is typically 20 to 30% too narrow, by our tests."], "structure": {"cell": {"a": 8.132, "b": 5.862, "c": 9.183, "beta": 115.73}, "sites": [["P", "4e", 0, 0.4825, 0.25], ["P", "8f", 0.134, 0.2041, 0.0551], ["N", "4a", 0, 0, 0], ["N", "8f", 0.1315, 0.3612, 0.1914], ["N", "8f", 0.1448, 0.3554, 0.9001]], "relaxed_in": "r²SCAN", "starting_structure": "a measured one from the Crystallography Open Database"}, "values": {"r²SCAN_gap_without_the_coupling_eV": 4.15, "r²SCAN_gap_with_the_coupling_eV": 4.15, "valence_top_at": "Γ", "conduction_bottom_at": "zone-boundary point k = (0.5, 0.5, 0)", "valence_spin_splitting_meV": 0, "valence_spin_splitting_coefficient_α_eV_Å": 0, "conduction_spin_splitting_meV": 0, "conduction_spin_splitting_coefficient_α_eV_Å": 0}, "measured": ["Measured on P3N5 (amorphous): optical gap 5.1 eV (film, approximate value)."], "ground_state": {"method": "r²SCAN", "program": "dft", "energy_above_hull_meV_per_atom": 0, "magnetic_order": "none"}, "notes_on_the_results": {"notes": ["Without the coupling, neither edge is a threefold level that lies clear of the other bands, so no split-off energy is given.", "The remaining notes are on the crystal's structure and ground state.", "The crystal's relaxation began in space group Cc with 16 atoms in the primitive cell, and ended within 0.03 Å of the higher symmetry of space group C2/c."]}, "run_times": {"this_property": ["r²SCAN+SOC single point with band energies (16 atoms, 50 k-points, with a search for the band edges): 72 s on 16 vCPUs (AMD EPYC)."]}}